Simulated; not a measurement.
{"formula": "La4FeSb2Se10", "space_group": "Pbcm", "property": "formation and cohesive energy", "units": {"formation energy": "eV per atom", "cohesive energy": "eV per atom"}, "notes": ["The measured volume is a single paper's, mostly at room temperature, and other papers' can differ from it by 1 or 2%.", "These energies are for 0 K, without zero-point motion, and without spin–orbit coupling unless their method names it.", "The starting structure is a measured one from the Crystallography Open Database, with 68 atoms in the primitive cell.", "Each ground state has the lowest of a few collinear magnetic orders, which needn't be the real crystal's.", "A method without structure_from relaxed the crystal itself. Its time sums all of its runs on this crystal, with any search of magnetic orders. A method with structure_from starts from that ground state, whose runs its time leaves out, and so does one with relaxed_again_from, which then relaxes the crystal by its own method. Runs on elements and free atoms, which many crystals share, are mostly left out too. Machines differ, so like runs' times can differ severalfold. K-points are counted before symmetry."], "caution": "Some of these results are doubtful; see the notes after them.", "calculated": {"the local density approximation": [{"method": "LDA", "program": "our DFT code", "notes": ["The ground state's runs didn't search the filling of the open d or f shell, so a state of lower energy, perhaps with a gap, may have been missed.", "Its PAW files were made for PBE, and in tests two programs' LDA formation energies typically differed by 0.01 eV per atom, and by 0.02 in oxides."], "values": {"formation energy": -1.287}, "volume_above_measured_percent": -6.7, "magnetic_order": "antiferromagnetic", "vCPU_hours": 26, "longest_run": "Our DFT code, LDA single point with band energies (136 atoms, 30 k-points, bands at 27 k-points, spin-polarised): 16 min on 16 vCPUs (AMD EPYC)"}], "GGAs": [{"method": "BLYP", "program": "our DFT code", "values": {"formation energy": -1.245}, "volume_above_measured_percent": 10.6, "magnetic_order": "antiferromagnetic", "vCPU_hours": 30, "longest_run": "Our DFT code, BLYP single point with band energies (68 atoms, 24 k-points, bands at 40 k-points, spin-polarised): 10 min on 16 vCPUs (AMD EPYC)"}, {"method": "PBE", "program": "our DFT code", "values": {"formation energy": -1.273}, "volume_above_measured_percent": 1.6, "magnetic_order": "antiferromagnetic", "vCPU_hours": 20, "longest_run": "Our DFT code, PBE single point with band energies (136 atoms, 12 k-points, bands at 39 k-points, spin-polarised): 17 min on 16 vCPUs (AMD EPYC)"}, {"method": "PBEsol", "program": "our DFT code", "values": {"formation energy": -1.292}, "volume_above_measured_percent": -4.1, "magnetic_order": "antiferromagnetic", "vCPU_hours": 25, "longest_run": "Our DFT code, PBEsol single point with band energies (136 atoms, 18 k-points, bands at 17 k-points, spin-polarised): 21 min on 16 vCPUs (Intel Xeon)", "notes_on_the_results": {"notes": ["Its formation energy is from double hcp La (space group P6_3/mmc), hcp Fe (space group P6_3/mmc, antiferromagnetic in PBEsol, unlike the real metal; PBEsol puts this form 37 meV per atom lower than bcc Fe), rhombohedral Sb (space group R-3m) and trigonal Se (space group P3_121)."]}}, {"method": "revPBE", "program": "our DFT code", "values": {"formation energy": -1.215}, "volume_above_measured_percent": 4.5, "magnetic_order": "antiferromagnetic", "vCPU_hours": 21, "longest_run": "Our DFT code, revPBE single point (136 atoms, 6 k-points, spin-polarised, light settings): 14 min on 16 vCPUs (Intel Xeon)"}, {"method": "RPBE", "program": "our DFT code", "values": {"formation energy": -1.199}, "volume_above_measured_percent": 5.7, "magnetic_order": "antiferromagnetic", "vCPU_hours": 29, "longest_run": "Our DFT code, RPBE single point with band energies (68 atoms, 24 k-points, bands at 48 k-points, spin-polarised): 10 min on 16 vCPUs (Intel Xeon)"}], "GGAs with dispersion forces": [{"method": "PBE+D3", "program": "our DFT code", "caution": "Some of these results are doubtful; see the notes after them.", "values": {"formation energy": -1.334}, "volume_above_measured_percent": -2.1, "magnetic_order": "antiferromagnetic", "vCPU_hours": 21, "longest_run": "Our DFT code, PBE+D3 single point with band energies (136 atoms, 12 k-points, bands at 30 k-points, spin-polarised): 18 min on 16 vCPUs (AMD EPYC)"}, {"method": "revPBE+D3", "program": "our DFT code", "caution": "Some of these results are doubtful; see the notes after them.", "values": {"formation energy": -1.365}, "volume_above_measured_percent": -3.0, "magnetic_order": "antiferromagnetic", "vCPU_hours": 22, "longest_run": "Our DFT code, revPBE+D3 single point with band energies (136 atoms, 12 k-points, bands at 35 k-points, spin-polarised): 22 min on 16 vCPUs (AMD EPYC)"}], "meta-GGAs": [{"method": "r²SCAN", "program": "our DFT code", "values": {"formation energy": -1.496, "cohesive energy": 4.48}, "volume_above_measured_percent": 2.1, "magnetic_order": "antiferromagnetic", "vCPU_hours": 40, "longest_run": "Our DFT code, r²SCAN single point with band energies (136 atoms, 12 k-points, bands at 44 k-points, spin-polarised): 40 min on 16 vCPUs (Intel Xeon)"}, {"method": "r²SCAN+D3", "program": "our DFT code", "caution": "Some of these results are doubtful; see the notes after them.", "values": {"formation energy": -1.527}, "volume_above_measured_percent": -0.1, "magnetic_order": "antiferromagnetic", "vCPU_hours": 31, "longest_run": "Our DFT code, r²SCAN+D3 single point with band energies (136 atoms, 12 k-points, bands at 29 k-points, spin-polarised): 22 min on 16 vCPUs (Intel Xeon)"}, {"method": "r²SCAN+D4", "program": "our DFT code", "values": {"formation energy": -1.515}, "volume_above_measured_percent": 0.6, "magnetic_order": "antiferromagnetic", "vCPU_hours": 33, "longest_run": "Our DFT code, r²SCAN+D4 single point with band energies (136 atoms, 12 k-points, bands at 44 k-points, spin-polarised): 31 min on 16 vCPUs (AMD EPYC)"}, {"method": "r²SCAN+rVV10", "program": "our DFT code", "values": {"formation energy": -1.514, "cohesive energy": 4.72}, "volume_above_measured_percent": 0.2, "magnetic_order": "antiferromagnetic", "vCPU_hours": 35, "longest_run": "Our DFT code, r²SCAN+rVV10 single point with band energies (136 atoms, 12 k-points, bands at 29 k-points, spin-polarised): 19 min on 16 vCPUs (Intel Xeon)"}, {"method": "r²SCAN+rVV10, corrected for spin–orbit coupling", "program": "our DFT code", "structure_from": "r²SCAN+rVV10", "spin_orbit_shift_from": {"formation energy": "r²SCAN+rVV10+SOC in our DFT code"}, "values": {"formation energy": -1.512}, "vCPU_hours": 329, "longest_run": "Our DFT code, r²SCAN+rVV10+SOC single point with band energies (136 atoms, 6 k-points, bands at 12 k-points): 10 h on 32 vCPUs (AMD EPYC)"}, {"method": "r²SCAN, corrected for spin–orbit coupling", "program": "our DFT code", "structure_from": "r²SCAN", "spin_orbit_shift_from": {"formation energy": "r²SCAN+SOC in our DFT code"}, "values": {"formation energy": -1.493}, "vCPU_hours": 685, "longest_run": "Our DFT code, r²SCAN+SOC single point with band energies (136 atoms, 6 k-points, bands at 12 k-points): 11 h on 32 vCPUs (AMD EPYC)"}], "hybrid functionals": [{"method": "HSE06", "program": "our DFT code", "values": {"formation energy": -1.498}, "volume_above_measured_percent": 1.3, "magnetic_order": "antiferromagnetic", "vCPU_hours": 219, "longest_run": "Our DFT code, HSE06 single point (68 atoms, 2 k-points, spin-polarised): 3.0 h on 32 vCPUs (Intel Xeon)"}, {"method": "HSE06+D3", "program": "our DFT code", "caution": "Some of these results are doubtful; see the notes after them.", "values": {"formation energy": -1.595}, "volume_above_measured_percent": -3.4, "magnetic_order": "antiferromagnetic", "vCPU_hours": 161, "longest_run": "Our DFT code, HSE06+D3 single point (68 atoms, 2 k-points, spin-polarised): 1.7 h on 32 vCPUs (AMD EPYC)"}, {"method": "HSEsol", "program": "our DFT code", "values": {"formation energy": -1.525}, "volume_above_measured_percent": -2.3, "magnetic_order": "antiferromagnetic", "vCPU_hours": 680, "longest_run": "Our DFT code, HSEsol relaxation (68 atoms, 2 k-points, spin-polarised, 8 steps): 6.2 h on 32 vCPUs (AMD EPYC)"}, {"method": "PBE0", "program": "our DFT code", "values": {"formation energy": -1.523}, "volume_above_measured_percent": 1.4, "magnetic_order": "antiferromagnetic", "vCPU_hours": 164, "longest_run": "Our DFT code, PBE0 single point (68 atoms, 2 k-points, spin-polarised): 1.9 h on 32 vCPUs (Intel Xeon)"}, {"method": "r²SCAN0", "program": "our DFT code", "values": {"formation energy": -1.666}, "volume_above_measured_percent": 2.1, "magnetic_order": "antiferromagnetic", "vCPU_hours": 132, "longest_run": "Our DFT code, r²SCAN0 single point (68 atoms, 2 k-points, spin-polarised): 79 min on 32 vCPUs (AMD EPYC)"}, {"method": "r²SCANh", "program": "our DFT code", "values": {"formation energy": -1.565}, "volume_above_measured_percent": 2.2, "magnetic_order": "antiferromagnetic", "vCPU_hours": 146, "longest_run": "Our DFT code, r²SCANh single point (68 atoms, 2 k-points, spin-polarised): 1.7 h on 32 vCPUs (AMD EPYC)"}, {"method": "HSE06, corrected for spin–orbit coupling", "program": "our DFT code", "structure_from": "HSE06", "spin_orbit_shift_from": {"formation energy": "r²SCAN+SOC in our DFT code"}, "values": {"formation energy": -1.495}, "vCPU_hours": 59, "longest_run": "Our DFT code, r²SCAN+SOC single point with band energies (68 atoms, 8 k-points, bands at 11 k-points): 1.9 h on 32 vCPUs (AMD EPYC)"}]}, "without_a_value": [{"methods": ["B3LYP in our DFT code"], "why": "It ran, and gave no value of this that we count. Its report says: Elemental Sb couldn't be calculated in B3LYP, so there is no formation energy."}, {"methods": ["AM05 in VASP", "BEEF-vdW in VASP", "vdW-DF2 in VASP", "rev-vdW-DF2 in VASP", "optB86b-vdW in VASP", "optB88-vdW in VASP", "vdW-DF-cx in VASP", "vdW-DF3-opt2 in VASP", "rVV10 in VASP", "LAK in VASP", "PBEsol in VASP", "r²SCAN in VASP", "r²SCAN in ABINIT", "PBE in VASP", "revTPSS in VASP"], "why": "It gave no result. It was stopped before it finished."}, {"methods": ["PBE+U in our DFT code"], "why": "It ran, and gave no value of this that we count."}, {"methods": ["SCAN in VASP"], "why": "Our set-up doesn't run it."}, {"methods": ["MS2 in VASP"], "why": "It gave no result. VASP ran short of memory."}, {"methods": ["r²SCAN-L in VASP"], "why": "Our set-up doesn't run it."}, {"methods": ["OFR2 in VASP"], "why": "Our set-up doesn't run it."}], "notes_on_the_results": {"notes_on_several_methods": [{"methods": ["PBE+D3", "revPBE+D3", "r²SCAN+D3", "HSE06+D3"], "note": "D3's coefficients change steeply with this crystal's size, which may have given it a false cell, energy, modulus or magnetic order."}]}}